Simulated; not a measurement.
{"material": "amorphous SiO₂/largely crystalline HfO₂ with an oxide layer of 50% P and 50% Yb, at 3.6×10¹⁴ cations/cm²", "family": "thinner and thicker dipole layers between amorphous silica and largely crystalline hafnia", "design": {"dopant": "P", "codopant": "Yb", "share": 50, "cations": 4}, "added_cations_1e14_per_cm2": {"P": 1.81, "Yb": 1.81}, "method": "Learned potentials made this structure. NEP89 quenched the two films, and PET-MAD relaxed them, and then, with every mass set to 25 u, melted the middle of the stack at 5000 K, held it at 3200 K for 4.5 ps, cooled it to 1400 K in 9 ps and then to 100 K, and relaxed it. r²SCAN in VASP at 420 eV (PAW, Γ point, dipole correction) then relaxed it for up to 12 steps, towards 0.12 eV/Å. Atoms tagged 0 stayed where the potentials put them, and those tagged 2 moved as one body. A threshold shift is the vacuum step of a blank, which is the same stack with a layer of HfO₂, less this stack's. The learned potential is poor for open 4f shells, so it melted Lu in place of Yb, and only the DFT relaxation tells the two apart. There Yb is trivalent, with its 4f electrons held in the core, so their levels are left out of the gap. In trials with P alone, at eight cations a cell, no chain of bonds joined the silica to the hafnia in 3 of 16 cells. The shift of such a cell is that of two separate faces with the oxide between them, and not of a bonded gate stack. Our DFT code has no PAW file of Eu, Gd or Yb with 4f in the core, so VASP calculated these cells. The undoped ones are our DFT code's. The blank's layer has as many cations as this one. What HSE06 adds to the blank is taken from a blank with eight. No cell was tested for whether bonds still join the silica to the hafnia.", "check_against_measurements": "At this dose the method failed its check. With La, Al and Y, mean shifts from the blank were 0.165 V off, where predicting no shift gives 0.166, though the three came out in the measured order. From the stack with no layer, which wasn't the check's zero, they were 0.05 V off. The measured values were interpolated or scaled from other doses, and the other elements and quantities are unchecked at this one. No measured shift was compared for P. No measured shift was compared for Yb.", "limits": "There is no silicon channel, gate metal or fixed charge, and the layer was put at the interface by hand. The potentials have no explicit long-range electrostatics. PET-MAD's energies favour large dipoles more than r²SCAN's do, so it probably exaggerates differences between layers. The slab's free faces can set its gap. The melt's height is fixed by an assumed volume for each oxide, which the added thickness mostly repeats.", "note": "This is one small glass. Its step scatters from glass to glass by 0.6 to 1.2 V, depending on the layer, so only the mean of many is a prediction. A state's shares are of its weight inside VASP's PAW spheres, and another division would give other shares.", "zero_of_the_shifts": "The blank only adds HfO₂ to HfO₂, which should shift nothing, yet its vacuum step lies 0.21 ± 0.05 V from that of the stack with no layer, for an unknown cause. So the zero of these shifts is unsure by about that much, and those from the blank were mostly more negative than the measured ones. This layer's mean shift is negative from the blank and positive from the stack with no layer, so the calculation doesn't show which way it moves a threshold.", "threshold_shift_of_all_cells_V": {"mean": -0.205, "standard_error": 0.078, "cells": 126, "mean_from_the_stack_with_no_layer": 0.014}, "r2SCAN": {"vacuum_step_hafnia_less_silica_eV": -0.128, "slab_gap_eV": 4.132, "highest_filled_state_shares": {"O": 0.94, "Si": 0.0, "Hf": 0.06, "P": 0.0, "Yb": 0.0}, "lowest_empty_state_shares": {"O": 0.19, "Si": 0.01, "Hf": 0.77, "P": 0.0, "Yb": 0.03}, "threshold_shift_V": -1.269, "largest_force_left_eV_per_angstrom": 0.12, "dopants": {"P": {"effective_coordination_number": 3.96, "oxygen_bond_angstrom": 1.536, "share_of_its_oxygens_on_Si": 0.12, "share_of_its_oxygens_on_Hf": 0.5}, "Yb": {"effective_coordination_number": 5.23, "oxygen_bond_angstrom": 2.199, "share_of_its_oxygens_on_Si": 0.27, "share_of_its_oxygens_on_Hf": 0.64}}, "Si_O_Si_bridges": 43, "oxygens_on_one_Si": 10, "O_O_bonds": 0}, "structure_from_the_learned_potentials": {"cell_angstrom": [10.5, 10.5, 28.0], "elements": "O Si Si Si O O O Si O O O Si Si O Si O Si Si Si O Si O O Si O O O Si Si O O O O O Si O O Si O O Si O O O O Si O O Si O O O O Si O Si O O O Si Si O O Si O O O O O O O O O O O O O O O Hf O O O Hf O O O Hf O O Hf O Hf O O O O Hf O O O Hf O O Hf O O Hf Hf Hf O O O Hf O Hf O O O O O Hf Hf Hf Hf O O O Hf Hf O O Hf O O O Hf Hf Hf O Hf O O O O O P O Yb O O O O Yb O P", "tags": "001111000001101110010001101001100011101001111100110101001111100011011110122121111112121212212111211222211221211221212212121221111222122211212221111111111111", "positions_angstrom": [[3.377, 3.662, 5.826], [4.443, 4.417, 6.809], [7.18, 6.557, 8.977], [7.288, 1.07, 13.793], [2.125, 5.155, 15.853], [5.065, 9.029, 12.986], [4.053, 10.207, 8.274], [3.452, 9.07, 7.271], [10.32, 10.194, 5.639], [0.429, 7.787, 6.922], [9.6, 4.135, 7.137], [6.055, 8.619, 11.775], [5.076, 9.932, 9.503], [0.727, 4.237, 5.182], [5.912, 1.776, 11.062], [4.871, 0.615, 10.601], [4.42, 9.604, 14.362], [1.226, 7.245, 8.271], [0.24, 4.218, 8.256], [3.944, 3.369, 13.512], [5.361, 7.169, 6.754], [0.87, 9.965, 8.094], [9.397, 2.346, 5.148], [9.836, 7.468, 10.603], [0.548, 1.362, 9.983], [4.699, 8.564, 6.367], [7.352, 1.576, 10.305], [9.644, 3.925, 5.55], [10.428, 0.563, 8.769], [7.297, 9.957, 14.103], [9.145, 10.296, 9.428], [4.219, 6.012, 6.687], [7.773, 5.666, 7.781], [6.551, 6.678, 5.762], [1.267, 2.324, 11.031], [5.174, 3.104, 10.57], [9.885, 3.932, 9.586], [0.819, 9.331, 6.594], [2.829, 9.367, 14.538], [2.749, 7.837, 8.109], [1.814, 3.294, 6.028], [8.43, 7.336, 9.701], [1.875, 1.46, 12.211], [7.277, 9.699, 11.381], [1.274, 7.088, 14.482], [4.094, 4.768, 12.705], [6.019, 4.172, 6.417], [0.948, 5.666, 8.367], [7.669, 0.009, 9.977], [6.579, 10.047, 8.875], [9.992, 1.498, 7.516], [3.198, 5.816, 13.612], [1.41, 1.772, 5.618], [3.842, 3.817, 9.959], [2.364, 9.515, 6.143], [7.235, 5.285, 6.272], [5.7, 5.058, 12.657], [2.413, 3.052, 10.163], [0.554, 7.87, 9.617], [9.689, 4.511, 11.09], [6.835, 5.643, 11.69], [4.112, 3.984, 8.334], [5.928, 7.349, 8.282], [10.37, 1.303, 5.934], [6.474, 5.63, 10.109], [0.072, 3.283, 11.809], [1.483, 3.366, 7.626], [9.685, 8.449, 11.863], [5.083, 8.591, 10.451], [8.194, 4.674, 11.748], [3.63, 4.966, 11.13], [8.346, 4.826, 5.155], [8.394, 8.715, 18.012], [3.465, 5.367, 21.034], [10.464, 0.116, 21.031], [8.692, 0.84, 19.189], [6.964, 7.894, 20.844], [6.812, 1.878, 15.085], [4.276, 0.78, 14.39], [7.258, 8.465, 16.046], [5.048, 6.476, 19.263], [2.706, 4.291, 18.397], [1.143, 2.067, 15.074], [10.465, 3.893, 22.42], [1.791, 1.309, 19.214], [8.713, 2.599, 22.791], [6.006, 4.462, 15.386], [1.714, 1.229, 21.314], [7.886, 5.021, 16.921], [5.214, 7.851, 22.799], [3.465, 3.891, 22.417], [0.528, 10.102, 14.128], [5.216, 1.228, 21.314], [6.423, 7.232, 17.306], [1.742, 6.832, 19.136], [5.733, 4.081, 18.54], [3.463, 2.64, 20.83], [0.078, 1.325, 18.417], [5.109, 1.179, 19.131], [1.718, 5.039, 22.851], [3.464, 0.113, 21.028], [8.715, 6.485, 21.331], [1.714, 2.599, 22.785], [0.906, 4.716, 13.738], [3.626, 7.766, 18.826], [8.715, 10.296, 22.848], [10.465, 5.369, 21.038], [5.044, 2.712, 15.097], [10.464, 9.148, 22.426], [2.129, 0.82, 14.023], [0.12, 3.215, 17.628], [5.215, 2.598, 22.786], [10.457, 2.644, 20.833], [1.112, 4.952, 17.608], [5.215, 5.038, 22.849], [10.173, 7.937, 18.654], [10.456, 7.896, 20.845], [8.712, 7.852, 22.806], [0.293, 9.788, 17.761], [6.963, 2.642, 20.831], [0.237, 6.889, 17.113], [8.714, 1.232, 21.316], [6.884, 5.761, 18.52], [5.217, 6.48, 21.327], [6.966, 3.891, 22.419], [6.648, 10.367, 17.144], [5.154, 9.187, 18.954], [8.443, 4.304, 14.637], [9.276, 9.549, 13.48], [3.465, 9.147, 22.423], [6.967, 5.367, 21.036], [1.716, 10.294, 22.845], [4.176, 3.013, 18.737], [5.214, 10.294, 22.846], [1.712, 7.852, 22.798], [8.716, 5.04, 22.852], [7.176, 9.907, 18.971], [4.617, 10.445, 17.45], [6.965, 9.146, 22.425], [4.215, 2.035, 16.837], [1.715, 6.482, 21.328], [6.966, 0.114, 21.031], [3.462, 7.892, 20.843], [8.752, 6.443, 19.233], [5.216, 9.102, 15.659], [6.868, 7.242, 12.081], [1.826, 5.698, 14.419], [7.356, 6.579, 14.978], [10.083, 3.082, 14.107], [3.068, 9.084, 17.393], [10.28, 5.991, 11.161], [8.878, 1.242, 13.407], [6.271, 1.669, 12.637], [0.984, 8.685, 15.827], [9.204, 8.63, 15.235], [7.433, 5.117, 15.454]]}, "structure_after_r2SCAN": {"cell_angstrom": [10.5, 10.5, 28.0], "elements": "O Si Si Si O O O Si O O O Si Si O Si O Si Si Si O Si O O Si O O O Si Si O O O O O Si O O Si O O Si O O O O Si O O Si O O O O Si O Si O O O Si Si O O Si O O O O O O O O O O O O O O O Hf O O O Hf O O O Hf O O Hf O Hf O O O O Hf O O O Hf O O Hf O O Hf Hf Hf O O O Hf O Hf O O O O O Hf Hf Hf Hf O O O Hf Hf O O Hf O O O Hf Hf Hf O Hf O O O O O P O Yb O O O O Yb O P", "tags": "001111000001101110010001101001100011101001111100110101001111100011011110122121111112121212212111211222211221211221212212121221111222122211212221111111111111", "positions_angstrom": [[3.377, 3.662, 5.826], [4.443, 4.417, 6.809], [7.185, 6.558, 8.974], [7.617, 1.133, 13.651], [2.543, 5.331, 15.811], [5.273, 9.102, 13.018], [4.053, 10.207, 8.274], [3.452, 9.07, 7.271], [10.32, 10.194, 5.639], [0.429, 7.787, 6.922], [9.6, 4.135, 7.137], [6.142, 8.634, 11.749], [5.093, 9.933, 9.497], [0.727, 4.237, 5.182], [6.042, 1.791, 10.992], [4.96, 0.637, 10.587], [4.778, 9.695, 14.447], [1.226, 7.245, 8.271], [0.24, 4.218, 8.256], [4.123, 3.367, 13.564], [5.361, 7.169, 6.754], [0.87, 9.965, 8.094], [9.397, 2.346, 5.148], [9.859, 7.47, 10.581], [0.549, 1.341, 10.023], [4.699, 8.564, 6.367], [7.424, 1.564, 10.15], [9.644, 3.925, 5.55], [10.428, 0.563, 8.769], [7.653, 10.023, 13.95], [9.166, 10.241, 9.356], [4.219, 6.012, 6.687], [7.773, 5.666, 7.781], [6.551, 6.678, 5.762], [1.317, 2.337, 11.033], [5.26, 3.099, 10.519], [9.909, 3.923, 9.586], [0.819, 9.331, 6.594], [3.19, 9.456, 14.687], [2.749, 7.837, 8.109], [1.814, 3.294, 6.028], [8.454, 7.318, 9.686], [1.952, 1.625, 12.298], [7.327, 9.692, 11.269], [1.485, 7.11, 14.352], [4.234, 4.734, 12.693], [6.019, 4.172, 6.417], [0.948, 5.666, 8.367], [7.689, -0.02, 9.872], [6.571, 10.017, 8.799], [9.992, 1.498, 7.516], [3.468, 5.895, 13.554], [1.41, 1.772, 5.618], [3.894, 3.783, 9.954], [2.364, 9.515, 6.143], [7.235, 5.285, 6.272], [5.832, 4.989, 12.624], [2.47, 3.002, 10.121], [0.57, 7.883, 9.6], [9.749, 4.528, 11.085], [6.909, 5.642, 11.654], [4.112, 3.984, 8.334], [5.928, 7.349, 8.282], [10.37, 1.303, 5.934], [6.484, 5.622, 10.088], [0.183, 3.359, 11.799], [1.483, 3.366, 7.626], [9.737, 8.493, 11.797], [5.094, 8.61, 10.47], [8.249, 4.679, 11.686], [3.694, 4.905, 11.141], [8.346, 4.826, 5.155], [9.103, 8.904, 18.036], [4.262, 5.607, 20.963], [11.261, 0.356, 20.96], [9.505, 1.052, 19.101], [7.76, 8.134, 20.773], [7.199, 1.955, 14.952], [4.625, 0.865, 14.406], [7.735, 8.614, 15.993], [5.858, 6.701, 19.228], [3.453, 4.532, 18.258], [1.404, 1.912, 15.204], [11.262, 4.133, 22.349], [2.545, 1.541, 19.118], [9.51, 2.839, 22.72], [6.465, 4.546, 15.324], [2.511, 1.47, 21.242], [8.404, 5.123, 16.806], [6.01, 8.092, 22.728], [4.262, 4.132, 22.345], [0.958, 10.096, 13.843], [6.013, 1.469, 21.243], [7.124, 7.367, 17.272], [2.504, 7.034, 19.075], [6.422, 4.28, 18.562], [4.26, 2.88, 20.759], [0.852, 1.511, 18.267], [5.886, 1.419, 19.077], [2.515, 5.279, 22.779], [4.261, 0.354, 20.957], [9.511, 6.725, 21.26], [2.51, 2.839, 22.713], [1.293, 4.66, 13.781], [4.41, 7.977, 18.786], [9.512, 10.536, 22.776], [11.262, 5.609, 20.967], [5.463, 2.836, 15.038], [11.26, 9.389, 22.355], [2.48, 0.88, 14.026], [0.826, 3.456, 17.64], [6.011, 2.838, 22.715], [11.254, 2.884, 20.762], [1.776, 5.196, 17.666], [6.012, 5.278, 22.778], [10.899, 8.17, 18.631], [11.252, 8.136, 20.774], [9.509, 8.093, 22.735], [0.975, 9.953, 17.624], [7.76, 2.882, 20.76], [0.902, 7.103, 17.087], [9.511, 1.472, 21.245], [7.628, 5.906, 18.502], [6.014, 6.721, 21.256], [7.763, 4.131, 22.348], [7.329, 10.484, 17.037], [5.958, 9.394, 18.932], [8.856, 4.373, 14.518], [9.63, 9.653, 13.378], [4.261, 9.387, 22.352], [7.763, 5.607, 20.965], [2.512, 10.534, 22.774], [4.859, 3.229, 18.701], [6.01, 10.534, 22.774], [2.509, 8.093, 22.727], [9.513, 5.28, 22.78], [7.937, 10.16, 18.9], [5.321, 10.673, 17.495], [7.762, 9.387, 22.354], [4.843, 2.217, 16.824], [2.512, 6.722, 21.257], [7.762, 0.354, 20.96], [4.259, 8.132, 20.771], [9.532, 6.616, 19.165], [5.711, 9.223, 15.657], [6.916, 7.235, 12.03], [2.131, 5.764, 14.386], [7.8, 6.667, 14.868], [10.451, 3.076, 14.116], [3.808, 9.391, 17.54], [10.328, 6.013, 11.158], [9.213, 1.304, 13.26], [6.535, 1.717, 12.536], [1.293, 8.764, 15.677], [9.623, 8.8, 15.16], [7.888, 5.221, 15.362]]}, "run_times": ["melt and quench of 2 cells with the learned potential PET-MAD, 64 runs (156 atoms): 1,892 to 5,159 s each on 4 vCPUs (AMD EPYC, Intel Xeon).", "r²SCAN relaxation in VASP, 128 runs (156 atoms): 728 to 9,802 s each on 16 vCPUs (AMD EPYC, Intel Xeon).", "HSE06 single point in VASP, 4 runs (156 atoms): 1,035 to 1,265 s each on 16 vCPUs (AMD EPYC, Intel Xeon)."]}